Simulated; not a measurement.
{"formula": "Ba2CuAmO6", "space_group": "I4/m", "property": "magnetic ground state among collinear orders", "method": {"name": "r²SCAN+U (U = 3 eV on Cu)", "program": "dft", "known_error": "It can choose the wrong order, or give one to a crystal that really has none, and on three antiferromagnets of divalent Cu in our tests, r²SCAN with a U made the strongest coupling 1.3 to 1.9 times the measured one."}, "notes": ["The moments are spins alone, and a site's is that within a sphere whose radius is about 0.4 of its atom's shortest bond.", "A label such as O1 counts that element's sites, in the structure's order.", "The values with spin–orbit coupling rest on a further run, with no atom moved and the spins started along c. All the others leave it out.", "Nearly all the compounds of Am from which the hull is built are copies of like elements' compounds, so a missing competing phase is likelier than usual.", "A partly filled 5f shell has several states in r²SCAN, and a calculation can end in one that is up to 0.1 eV per atom above the lowest, with another gap and another ranking of the magnetic orders. In our tests against measurement, r²SCAN bound trivalent americium too weakly, by about 0.8 eV for each Am atom, and tetravalent by 0.4. So it can make americium divalent where it really isn't.", "The moments on americium are the spins alone, without the orbital moment. In trivalent americium, the usual kind, the orbital moment cancels the spin, so americium may really have no moment.", "r²SCAN puts the filled 5f levels of americium too high and the empty ones too low, so the real gap may be much wider than r²SCAN's, as it was by 1.5 to 2 eV in our tests of three dioxides."], "caution": "Some of these results are doubtful; see the notes after them.", "structure": {"cell": {"a": 5.754, "c": 8.783}, "sites": [["Ba", "4d", 0, 0.5, 0.25], ["Cu", "2a", 0, 0, 0], ["Am", "2b", 0, 0, 0.5], ["O", "4e", 0, 0, 0.275], ["O", "8h", 0.225, 0.2567, 0]], "relaxed_in": "r²SCAN+U (U = 3 eV on Cu)", "starting_structure": "a guess, made by putting other elements into another crystal's structure, with its cell estimated from like compounds, by learned potentials and a fit to DFT's volumes"}, "values": {"magnetic_order": "antiferromagnetic", "kind_of_order_is_decided_in_this_method": true, "net_moment_μB_per_formula_unit": 0.0, "site_moments_μB": {"Cu": [0.63, -0.63], "Am": [3.28, -3.28], "O1": [0.14, -0.14], "O2": [0.08, -0.08, 0.03, -0.03]}, "with_spin_orbit": {"sizes_of_spin_moments_μB": {"Cu": 0.63, "Am": 3.07}}, "without_it_on_the_same_k_points": {"sizes_of_spin_moments_μB": {"Cu": 0.63, "Am": 3.28}}, "list_of_orders_from_another_structure_or_filling": [{"order": "the ground state's order (spins opposed in none of the Am–Cu pairs at 4.05 Å, none at 4.09 Å and all at 4.39 Å)", "energy_meV_per_magnetic_atom": -9.0}, {"order": "parallel spins", "energy_meV_per_magnetic_atom": 0}, {"order": "spins opposed in none of the Am–Cu pairs at 4.05 Å, all at 4.09 Å and all at 4.39 Å", "energy_meV_per_magnetic_atom": 37}, {"order": "spins opposed in none of the Am–Cu pairs at 4.05 Å, all at 4.09 Å and none at 4.39 Å", "energy_meV_per_magnetic_atom": 45}, {"order": "Am opposed to Cu (spins opposed in all of the Am–Cu pairs at 4.05 Å, all at 4.09 Å and all at 4.39 Å)", "energy_meV_per_magnetic_atom": 137}]}, "ground_state": {"method": "r²SCAN+U", "program": "dft", "energy_above_hull_meV_per_atom": 0}, "notes_on_the_results": {"notes": ["By their coarse meshes of k-points, the list's energies can be several meV off.", "The runs in the list of orders had another structure, spin state or filling of the orbitals than the ground state, so their energies don't measure the coupling of its spins.", "Spins are parallel out to 4.07 Å, and opposed in all of the Am–Cu pairs at 4.39 Å and in none of the Am–Am pairs at 5.75 Å. The spins form alternating (001) layers, 4.4 Å apart. The pairs that O bridges at over 140° are Am–O–Cu at 4.07 Å (173°), all parallel; and Am–O–Cu at 4.39 Å (180°), all opposed.", "This is the lowest state found from 19 collinear starts. The list's distances and energies, per Cu or Am atom, are from rougher runs with fewer k-points, on one structure close to the final one. With the two compared states relaxed and with the full k-points, this state lies 9.1 meV per Cu or Am atom below parallel spins. The list leaves out further states, from +84 up.", "Parallel spins gain 51 meV per Cu or Am atom on leaving the crystal's symmetry, under which the electrons share a degenerate level's orbitals equally. That comes from filling some of those orbitals rather than others, together with the distortion, and mostly from the filling if the atoms hardly move. The comparison of the orders allows for it.", "A distortion to a lower symmetry strains the crystal by up to 0.4% and shifts atoms by up to 0.03 Å, which is averaged out in the structure that is given. Before that averaging, Am has 6 O (2 at 1.98, 2 at 2.07 and 2 at 2.16 Å); Cu has 6 O (2 at 1.94, 2 at 1.99 and 2 at 2.42 Å).", "The electrons with a U may settle in several states, and this is the lowest that a search found in this cell."]}}